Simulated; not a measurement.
{"formula": "LaCu2Zn", "space_group": "Pnma", "property": "optical response and colour of a metal", "method": {"name": "r²SCAN", "program": "dft", "known_error": "In our tests on 21 metals, its reflectance near 633 nm missed the measured one by 4 percentage points in the median, but by 19 to 28 in copper, TiN and AuAl₂, and in an earlier test by 38 in VN."}, "notes": ["The spectrum is that of independent particles, without local fields or spin–orbit coupling. The free electrons' damping isn't calculated, but taken as 0.1 eV. The transitions between bands are smeared by 0.1 eV, and their lifetimes, which would smooth peaks and dips, are left out.", "A reflectance is a flat surface's at normal incidence, and the colour is that of its mirror reflection in daylight. They and ε are means over polarisations. The film is free-standing and has that mean ε, and the sunlight is AM1.5G. The sphere is far smaller than the wavelength, and a value for a range is a mean over photon energy.", "r²SCAN puts the filled d bands of Cu too high, so any transitions from them begin too low, in a true metal by some tenths of an eV. r²SCAN misplaces the f levels of La, so the transitions from or to them are unreliable.", "The lowest plasmon is taken as the first energy at which ε₁ rises through zero with an ε₂ under 2, or under 5 if that zero is sharp. The strongest peak of energy loss can lie far higher. Over 8 eV ε₁ often grazes zero, so the plasmon can be many eV wide, and another zero could have counted. Its energy hasn't been tested against measurement."], "caution": "The crystal's structure or ground state is in some doubt; see the notes after the results.", "values": {"unscreened_plasma_energy_of_free_electrons_eV": 3.88, "least_unscreened_plasma_energy_over_polarisations_eV": 2.91, "polarisation_of_plasmon_and_onset": "along b", "lowest_plasmon_eV": 12.31, "interband_onset_eV": null, "reflectance_percent": {"450 nm": 55, "550 nm": 60, "633 nm": 58, "650 nm": 58}, "permittivity_at_633_nm": {"ε1": -4.5, "ε2": 22}, "interband_ε2": {"0.5 eV": 65, "0.75 eV": 54, "1 eV": 40, "1.25 eV": 29, "1.5 eV": 23, "2 eV": 21, "3 eV": 10, "5 eV": 6.5}, "plasmonic_quality_−ε1/ε2_at_633_nm": 0.21, "colour_CIELAB": {"L*": 82, "a*": -1, "b*": 4, "C*": 4}, "sunlight_absorbed_by_an_opaque_piece_percent": 37, "daylight_through_a_10_nm_film_percent": 24, "width_of_hyperbolic_range_eV": 0.0, "absorption_of_a_small_sphere_in_water_um2_per_um3": {"400 to 700 nm": 18, "700 to 1350 nm": 5.4}, "mean_interband_ε2_from_800_to_2500_nm": 41}, "structure": {"cell": {"a": 7.032, "b": 4.222, "c": 9.883}, "sites": [["La", "4c", 0.2304, 0.25, 0.1855], ["Cu", "4c", 0.0679, 0.25, 0.9015], ["Cu", "4c", 0.2557, 0.25, 0.4702], ["Zn", "4c", 0.4413, 0.25, 0.9032]], "relaxed_in": "r²SCAN", "starting_structure": "a calculated one from the Alexandria database"}, "ground_state": {"method": "r²SCAN", "program": "dft", "energy_above_hull_meV_per_atom": 23, "magnetic_order": "none"}, "notes_on_the_results": {"notes": ["The free electrons' plasma energy is 3.88 eV (3.9 along a, 4.6 along b and 2.9 along c). The plasmon is given for light polarised along b, where the crystal conducts best. That polarisation's ε₁ first rises through zero at 4.37 eV, but with an ε₂ of 5.7 that is too damped to count as a plasmon. The lowest zero that is sharp, or has little loss, is the plasmon at 12.31 eV.", "For light polarised along b, the ε₂ of the transitions between bands is already over 1 at 0.3 eV, the lowest energy that is looked at, so no onset is given. A clear window, in which it stays under 1 just above the plasmon, is looked for only where the plasmon lies under 5 eV.", "At 633 nm, by axis, ε is 0.58 + 18i along a, −4.6 + 20i along b and −9.5 + 27i along c. Depending on the polarisation, it reflects 51% along a, 58% along b and 65% along c, a contrast of 14 points.", "The absorption of a small sphere of it in water has no strong, clear peak between 0.5 and 5 eV, but rises to 77 μm² per μm³ by 5 eV. The sphere's plasmon needs ε₁ near −3.5 and a small ε₂.", "From 0.48 eV to 1.16 eV, ε₁ is negative for one polarisation and positive for another, and that is the widest of several such stretches. But to count as hyperbolic it has to be larger in size than ε₂ in both, and no such range is 0.05 eV wide. Within that stretch it comes nearest at 0.60 eV, where ε is −43 + 62i along a, −35 + 81i along b and 7.9 + 67i along c.", "The remaining notes are on the crystal's structure and ground state.", "Another structure of this formula, one built by analogy with a form of LaMgCu₂, in space group P6_3/mmc, lies 6 meV per atom below the crystal."]}, "run_times": {"this_property": ["r²SCAN single point with independent-particle optics (16 atoms, 180 k-points, 45-point k-mesh for the optics, 258 bands, k·p interpolation between the k-points): 5.8 min on 4 vCPUs (Intel Xeon)."]}}